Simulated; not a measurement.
{"material": "amorphous Si₀.₉Ti₀.₁O₁.₇₁N₀.₁₉ on Si₃Ge", "family": "amorphous insulators on silicon, germanium and other cubic channels", "design": {"channel": "Si3Ge", "host": "Si", "guest": "Ti", "share": 0.1, "nitrogen": 0.1}, "what": "one periodic stack of amorphous Si₀.₉Ti₀.₁O₁.₇₁N₀.₁₉ and Si₃Ge(001), with two interfaces", "formula": "Ti5Ge24N10O93Si105", "method": "A stack is periodic, with two abrupt interfaces on Si₃Ge(001), and has no native oxide, interlayer, hydrogen or fixed charge. The insulator has just enough extra anions to take the electrons of the faces' cut bonds. The channel is an unstrained, ordered cell of eight atoms, and not a random alloy. The insulator was melted and quenched between the faces by the learned potential PET-MAD, with every mass set to 25 u, under restraints that keep the channel whole, its back bonds free of anions, the anions apart and the film unpolarised. Then r²SCAN relaxed it for up to about eight steps at one k-point, with the channel's inner planes held, and lined up the two sides by the potentials at their atoms. The insulator's edges are medians over 6 cells of the glass alone, which PET-MAD quenched and r²SCAN relaxed. They are from PBE0 with 1/ε∞ of exact exchange, in one snapshot of PET-MAD's zero-point and 300 K vibrations. The channel's edges are HSE06's at r²SCAN's lattice, with the valence edge raised as spin–orbit coupling raises r²SCAN's. The code is our DFT code, but for the channel's lattice and spin–orbit shift and the glass's ε∞, which are VASP's.", "check_against_measurements": {"summary": "This method failed its check, against internal photoemission from one group on 12 channels and photoemission from seven groups on silicon. Between channels, a change in the insulator's conduction edge over the channel's valence edge was 0.68 eV off (root mean square), where 0.5 was allowed and predicting no change gives 0.70. A change of insulator was 0.69 eV off for electrons, against 0.64, and 0.87 for holes, against 0.92. Without silica, both were about twice as far off as predicting no change. Against internal photoemission, the conduction edges of insulators other than silica lay 0.5 eV too low on silicon, on average, and 0.5 eV too high on germanium. Barriers for holes were 0.7 eV too high on average, and Al₂O₃'s and HfO₂'s on silicon 0.9 to 2.3 eV too high. Nine of the alloy channels weren't compared, SiGe among them. The channel's gap, which the barrier for electrons subtracts, is unchecked, as are the density, the permittivity and the bonds.", "properties": {}}, "caveats": ["The potential feels no long-range field, and it sets where the ions near the interface end up, and so the interface's dipole. Melting eight pairs again in r²SCAN moved their mean barriers by up to 0.7 eV, and the standard errors leave that out.", "A stack has a gap if r²SCAN gives it over 0.3 eV at its one k-point. The others are averaged in, and the mean is unsound if they are the majority.", "By our own rule, a cell is partly crystallised if its cations' strongest Bragg peak is over half a perfect crystal's. Glassy ones have 0.15 to 0.4 of it, and some lie between.", "The hybrid's gaps of these glasses can miss those of real films by about 2 eV either way. Silica's is 9.9 eV against a measured 8.9 (Afanas'ev and Stesmans, 2000)."], "against_photoemission": "This very pair wasn't compared. In the check's SiO₂ on Si, the insulator's conduction edge over the channel's valence edge is 0.11 eV below the median of 3 series of measurements (whose values span 0.2 eV), and the barrier for holes is 1.13 eV above the median of 5 series of measurements (whose values span 0.5 eV). Nitrogen moves the valence edge, and this design may miss by another amount.", "this_stack": {"electron_barrier_ev": null, "hole_barrier_ev": null, "r2scan_gap_at_one_k_point_ev": 0.298}, "mean_of_all_stacks": {"electron_barrier_ev": null, "hole_barrier_ev": null, "percent_with_a_gap": 40.0}, "partly_crystallised": false, "strongest_bragg_peak_of_the_cations": 0.225, "mean_atom_of_the_channel_faces": {"bonds_to_insulator_anions": 2.0, "bonds_to_insulator_cations": 0.062, "bonds_along_the_face": 0.0, "share_with_under_four_bonds": 0.188}, "largest_force_left_ev_angstrom": 0.11, "quench_ps": 13.8, "structure_from_learned_potential": {"lattice_angstrom": [[10.99, 0.0, 0.0], [0.0, 10.99, 0.0], [0.0, 0.0, 31.877]], "sites_fractional": [["Si", 0.052, 0.9477, 0.4473], ["Si", 0.2129, 0.2002, 0.4298], ["Si", 0.9844, 0.472, 0.4228], ["Si", 0.2945, 0.752, 0.4338], ["Si", 0.5138, 0.9454, 0.4392], ["Si", 0.7984, 0.2636, 0.4063], ["Si", 0.51, 0.4753, 0.4352], ["Si", 0.8203, 0.7841, 0.4293], ["Ge", 0.1301, 0.3569, 0.3854], ["Si", 0.3894, 0.11, 0.3977], ["Ge", 0.1472, 0.8549, 0.3899], ["Si", 0.3914, 0.6083, 0.3917], ["Ge", 0.6192, 0.3588, 0.3852], ["Si", 0.9031, 0.0996, 0.3861], ["Ge", 0.6464, 0.8613, 0.3892], ["Si", 0.892, 0.6286, 0.385], ["Si", 0.9954, 0.2464, 0.3423], ["Ge", 0.258, 0.0008, 0.3477], ["Si", 0.0096, 0.7529, 0.3435], ["Ge", 0.254, 0.4998, 0.346], ["Si", 0.4895, 0.2363, 0.3457], ["Ge", 0.7515, 0.0032, 0.3441], ["Si", 0.504, 0.7442, 0.3466], ["Ge", 0.75, 0.504, 0.3447], ["Si", 0.1236, 0.1264, 0.3017], ["Si", 0.3764, 0.3736, 0.3017], ["Si", 0.1236, 0.6264, 0.3017], ["Si", 0.3764, 0.8736, 0.3017], ["Si", 0.6236, 0.1264, 0.3017], ["Si", 0.8764, 0.3736, 0.3017], ["Si", 0.6236, 0.6264, 0.3017], ["Si", 0.8764, 0.8736, 0.3017], ["Si", 0.9986, 0.0014, 0.2595], ["Si", 0.2514, 0.2486, 0.2595], ["Si", 0.9986, 0.5014, 0.2595], ["Si", 0.2514, 0.7486, 0.2595], ["Si", 0.4986, 0.0014, 0.2595], ["Si", 0.7514, 0.2486, 0.2595], ["Si", 0.4986, 0.5014, 0.2595], ["Si", 0.7514, 0.7486, 0.2595], ["Ge", 0.1236, 0.3736, 0.2164], ["Si", 0.3764, 0.1264, 0.2164], ["Ge", 0.1236, 0.8736, 0.2164], ["Si", 0.3764, 0.6264, 0.2164], ["Ge", 0.6236, 0.3736, 0.2164], ["Si", 0.8764, 0.1264, 0.2164], ["Ge", 0.6236, 0.8736, 0.2164], ["Si", 0.8764, 0.6264, 0.2164], ["Si", 0.9986, 0.2486, 0.1724], ["Ge", 0.2514, 0.0014, 0.1724], ["Si", 0.9986, 0.7486, 0.1724], ["Ge", 0.2514, 0.5014, 0.1724], ["Si", 0.4986, 0.2486, 0.1724], ["Ge", 0.7514, 0.0014, 0.1724], ["Si", 0.4986, 0.7486, 0.1724], ["Ge", 0.7514, 0.5014, 0.1724], ["Si", 0.1236, 0.1264, 0.1293], ["Si", 0.3764, 0.3736, 0.1293], ["Si", 0.1236, 0.6264, 0.1293], ["Si", 0.3764, 0.8736, 0.1293], ["Si", 0.6236, 0.1264, 0.1293], ["Si", 0.8764, 0.3736, 0.1293], ["Si", 0.6236, 0.6264, 0.1293], ["Si", 0.8764, 0.8736, 0.1293], ["Si", 0.9907, 0.0049, 0.0861], ["Si", 0.2531, 0.2485, 0.0893], ["Si", 0.993, 0.5049, 0.0873], ["Si", 0.2427, 0.7628, 0.0864], ["Si", 0.4986, 0.0003, 0.0865], ["Si", 0.736, 0.2648, 0.0878], ["Si", 0.4924, 0.512, 0.0847], ["Si", 0.7546, 0.7462, 0.0858], ["Ge", 0.1252, 0.3739, 0.0498], ["Si", 0.3706, 0.1265, 0.0453], ["Ge", 0.1038, 0.8727, 0.0395], ["Si", 0.3798, 0.6578, 0.0431], ["Ge", 0.6042, 0.3784, 0.0384], ["Si", 0.8673, 0.1472, 0.0487], ["Ge", 0.6336, 0.8796, 0.0437], ["Si", 0.8833, 0.6326, 0.0401], ["Si", 0.0081, 0.246, 0.0062], ["Ge", 0.2148, 0.0354, 0.0007], ["Si", 0.0419, 0.7237, 0.9836], ["Ge", 0.2342, 0.5278, 0.012], ["Si", 0.4877, 0.2312, 0.9955], ["Ge", 0.7282, 0.0478, 0.0029], ["Si", 0.5032, 0.7878, 0.995], ["Ge", 0.7511, 0.4985, 0.9978], ["O", 0.662, 0.0981, 0.7576], ["O", 0.4824, 0.4344, 0.8029], ["O", 0.6931, 0.3618, 0.7849], ["O", 0.2119, 0.2727, 0.4765], ["O", 0.1233, 0.6645, 0.7202], ["N", 0.0987, 0.0985, 0.4507], ["O", 0.9596, 0.0665, 0.7489], ["Si", 0.5824, 0.9284, 0.8744], ["N", 0.7831, 0.9358, 0.7092], ["Si", 0.4057, 0.5541, 0.789], ["N", 0.2604, 0.8595, 0.5561], ["Si", 0.0344, 0.6751, 0.5896], ["O", 0.0237, 0.5352, 0.7765], ["O", 0.0986, 0.892, 0.4928], ["Si", 0.2529, 0.5263, 0.8652], ["Si", 0.9726, 0.9005, 0.6283], ["O", 0.2062, 0.6388, 0.8938], ["O", 0.0623, 0.1392, 0.8238], ["Si", 0.8006, 0.8376, 0.7504], ["O", 0.011, 0.9721, 0.5852], ["N", 0.4951, 0.0402, 0.9005], ["Si", 0.0099, 0.3557, 0.9228], ["Si", 0.5372, 0.5816, 0.5927], ["Si", 0.5964, 0.3647, 0.824], ["Si", 0.3067, 0.2277, 0.6074], ["O", 0.5023, 0.8779, 0.5567], ["O", 0.3939, 0.8593, 0.4445], ["O", 0.9245, 0.7567, 0.75], ["Si", 0.9913, 0.6307, 0.7389], ["Ti", 0.8801, 0.6319, 0.9051], ["Si", 0.5815, 0.1788, 0.8918], ["N", 0.8177, 0.1683, 0.8133], ["Si", 0.588, 0.6877, 0.9059], ["O", 0.8685, 0.3742, 0.4315], ["Si", 0.8009, 0.0145, 0.9099], ["O", 0.7252, 0.1361, 0.8949], ["O", 0.3617, 0.254, 0.5602], ["O", 0.3156, 0.4895, 0.9661], ["O", 0.3397, 0.8435, 0.9095], ["O", 0.3203, 0.6654, 0.6788], ["O", 0.5219, 0.4768, 0.5559], ["Si", 0.6995, 0.6107, 0.4899], ["O", 0.0945, 0.5876, 0.9913], ["O", 0.2459, 0.7112, 0.4805], ["O", 0.6152, 0.996, 0.8307], ["O", 0.738, 0.4233, 0.6715], ["O", 0.1298, 0.8715, 0.8795], ["Si", 0.1765, 0.7876, 0.5177], ["O", 0.5778, 0.3063, 0.9197], ["Ti", 0.1677, 0.0059, 0.5735], ["O", 0.0161, 0.5062, 0.4717], ["O", 0.8092, 0.1443, 0.6889], ["O", 0.7265, 0.6711, 0.8902], ["O", 0.5838, 0.5721, 0.7102], ["O", 0.2724, 0.906, 0.6927], ["Si", 0.2391, 0.5795, 0.709], ["N", 0.2418, 0.0859, 0.6206], ["O", 0.596, 0.6952, 0.513], ["O", 0.5308, 0.5506, 0.9055], ["O", 0.4393, 0.4113, 0.4742], ["Si", 0.3713, 0.8051, 0.6772], ["Si", 0.5956, 0.4587, 0.6787], ["Si", 0.9446, 0.206, 0.8425], ["O", 0.4262, 0.2405, 0.6364], ["O", 0.7999, 0.9206, 0.7928], ["O", 0.9606, 0.2519, 0.8892], ["O", 0.9743, 0.4881, 0.9048], ["Si", 0.8689, 0.4186, 0.6937], ["Si", 0.7755, 0.7584, 0.589], ["Si", 0.7232, 0.0449, 0.8005], ["O", 0.4185, 0.6662, 0.583], ["Si", 0.1481, 0.4438, 0.5809], ["O", 0.5325, 0.5018, 0.6353], ["O", 0.1627, 0.3241, 0.7692], ["O", 0.3294, 0.5936, 0.8293], ["O", 0.5914, 0.9319, 0.4839], ["Si", 0.2149, 0.2152, 0.7385], ["O", 0.6012, 0.1398, 0.9819], ["O", 0.8297, 0.0212, 0.9591], ["O", 0.69, 0.7444, 0.7511], ["O", 0.9267, 0.7182, 0.9506], ["O", 0.3835, 0.2679, 0.9592], ["O", 0.9723, 0.3735, 0.6608], ["Si", 0.0601, 0.0413, 0.7852], ["Ti", 0.9283, 0.4209, 0.5097], ["O", 0.9489, 0.3413, 0.8118], ["O", 0.4408, 0.9127, 0.9773], ["O", 0.1454, 0.4501, 0.8408], ["O", 0.6269, 0.5546, 0.4504], ["O", 0.1896, 0.455, 0.6881], ["O", 0.8303, 0.8547, 0.6238], ["O", 0.9448, 0.3201, 0.9672], ["Si", 0.3916, 0.812, 0.5813], ["O", 0.6777, 0.4293, 0.8604], ["Si", 0.562, 0.6983, 0.7343], ["O", 0.4005, 0.8503, 0.6301], ["O", 0.3284, 0.4198, 0.8896], ["O", 0.9044, 0.5568, 0.7069], ["Si", 0.4646, 0.2143, 0.685], ["O", 0.9662, 0.2589, 0.4995], ["O", 0.021, 0.424, 0.5554], ["O", 0.0563, 0.7778, 0.6254], ["N", 0.1864, 0.3303, 0.6159], ["O", 0.7772, 0.5038, 0.5128], ["O", 0.571, 0.7279, 0.9549], ["O", 0.7938, 0.713, 0.4729], ["Si", 0.6907, 0.0679, 0.7082], ["O", 0.0389, 0.9132, 0.8085], ["Si", 0.2069, 0.781, 0.9088], ["Si", 0.6086, 0.841, 0.5246], ["O", 0.1541, 0.3341, 0.9319], ["Si", 0.117, 0.3478, 0.6643], ["O", 0.9165, 0.9893, 0.8778], ["O", 0.5552, 0.2336, 0.844], ["O", 0.1515, 0.7868, 0.9557], ["O", 0.4857, 0.6704, 0.7763], ["O", 0.3145, 0.5304, 0.7495], ["Si", 0.8228, 0.2979, 0.7816], ["N", 0.3395, 0.1787, 0.7122], ["O", 0.2713, 0.0446, 0.9475], ["O", 0.1432, 0.1281, 0.5374], ["Si", 0.9063, 0.0348, 0.7023], ["O", 0.4946, 0.801, 0.7056], ["O", 0.2572, 0.4691, 0.5474], ["O", 0.9095, 0.8979, 0.443], ["O", 0.6577, 0.6706, 0.5981], ["O", 0.5323, 0.7892, 0.873], ["O", 0.5303, 0.341, 0.6993], ["O", 0.8745, 0.3325, 0.7359], ["Si", 0.3873, 0.9673, 0.9326], ["Ti", 0.3965, 0.3954, 0.5312], ["O", 0.1219, 0.2244, 0.6951], ["O", 0.7389, 0.8458, 0.5491], ["Ti", 0.1991, 0.0464, 0.6771], ["O", 0.888, 0.6632, 0.582], ["O", 0.9412, 0.7407, 0.8632], ["O", 0.5674, 0.1033, 0.6836], ["O", 0.1116, 0.5622, 0.6086], ["N", 0.0185, 0.9892, 0.6697], ["O", 0.7059, 0.9061, 0.9015], ["O", 0.0846, 0.698, 0.5423], ["Si", 0.08, 0.416, 0.7979], ["Si", 0.6351, 0.4425, 0.9098], ["N", 0.7471, 0.491, 0.9429], ["Si", 0.297, 0.3719, 0.937], ["O", 0.1814, 0.0792, 0.7583], ["Si", 0.9993, 0.8744, 0.8569], ["Si", 0.096, 0.1904, 0.495], ["O", 0.0946, 0.1392, 0.9892]]}, "structure_after_r2scan": {"lattice_angstrom": [[10.99, 0.0, 0.0], [0.0, 10.99, 0.0], [0.0, 0.0, 31.877]], "sites_fractional": [["Si", 0.0524, 0.9408, 0.4478], ["Si", 0.2131, 0.1951, 0.4305], ["Si", 0.9862, 0.47, 0.4231], ["Si", 0.2953, 0.7472, 0.4336], ["Si", 0.5109, 0.9413, 0.4396], ["Si", 0.7973, 0.265, 0.408], ["Si", 0.5073, 0.4727, 0.4348], ["Si", 0.8198, 0.7803, 0.4294], ["Ge", 0.1313, 0.3532, 0.3862], ["Si", 0.3899, 0.1072, 0.3989], ["Ge", 0.1483, 0.8497, 0.3905], ["Si", 0.3913, 0.6053, 0.3914], ["Ge", 0.616, 0.3538, 0.3869], ["Si", 0.9005, 0.1041, 0.3852], ["Ge", 0.6465, 0.8604, 0.3899], ["Si", 0.8928, 0.6266, 0.3851], ["Si", 0.9959, 0.2469, 0.342], ["Ge", 0.2568, 0.9992, 0.348], ["Si", 0.0089, 0.752, 0.3433], ["Ge", 0.2525, 0.4985, 0.3458], ["Si", 0.4886, 0.2344, 0.3453], ["Ge", 0.7505, 0.0032, 0.3439], ["Si", 0.504, 0.7438, 0.3466], ["Ge", 0.7485, 0.5012, 0.3455], ["Si", 0.1236, 0.1264, 0.3017], ["Si", 0.3764, 0.3736, 0.3017], ["Si", 0.1236, 0.6264, 0.3017], ["Si", 0.3764, 0.8736, 0.3017], ["Si", 0.6236, 0.1264, 0.3017], ["Si", 0.8764, 0.3736, 0.3017], ["Si", 0.6236, 0.6264, 0.3017], ["Si", 0.8764, 0.8736, 0.3017], ["Si", 0.9986, 0.0014, 0.2595], ["Si", 0.2514, 0.2486, 0.2595], ["Si", 0.9986, 0.5014, 0.2595], ["Si", 0.2514, 0.7486, 0.2595], ["Si", 0.4986, 0.0014, 0.2595], ["Si", 0.7514, 0.2486, 0.2595], ["Si", 0.4986, 0.5014, 0.2595], ["Si", 0.7514, 0.7486, 0.2595], ["Ge", 0.1236, 0.3736, 0.2164], ["Si", 0.3764, 0.1264, 0.2164], ["Ge", 0.1236, 0.8736, 0.2164], ["Si", 0.3764, 0.6264, 0.2164], ["Ge", 0.6236, 0.3736, 0.2164], ["Si", 0.8764, 0.1264, 0.2164], ["Ge", 0.6236, 0.8736, 0.2164], ["Si", 0.8764, 0.6264, 0.2164], ["Si", 0.9986, 0.2486, 0.1724], ["Ge", 0.2514, 0.0014, 0.1724], ["Si", 0.9986, 0.7486, 0.1724], ["Ge", 0.2514, 0.5014, 0.1724], ["Si", 0.4986, 0.2486, 0.1724], ["Ge", 0.7514, 0.0014, 0.1724], ["Si", 0.4986, 0.7486, 0.1724], ["Ge", 0.7514, 0.5014, 0.1724], ["Si", 0.1236, 0.1264, 0.1293], ["Si", 0.3764, 0.3736, 0.1293], ["Si", 0.1236, 0.6264, 0.1293], ["Si", 0.3764, 0.8736, 0.1293], ["Si", 0.6236, 0.1264, 0.1293], ["Si", 0.8764, 0.3736, 0.1293], ["Si", 0.6236, 0.6264, 0.1293], ["Si", 0.8764, 0.8736, 0.1293], ["Si", 0.9921, 0.0029, 0.0862], ["Si", 0.2525, 0.2485, 0.0897], ["Si", 0.9935, 0.5041, 0.0873], ["Si", 0.2428, 0.7626, 0.0865], ["Si", 0.4992, 0.9993, 0.0868], ["Si", 0.7352, 0.2642, 0.088], ["Si", 0.4925, 0.5114, 0.0848], ["Si", 0.755, 0.7455, 0.0858], ["Ge", 0.1247, 0.3721, 0.0494], ["Si", 0.3697, 0.1245, 0.0463], ["Ge", 0.1042, 0.8703, 0.0389], ["Si", 0.3782, 0.6555, 0.0431], ["Ge", 0.6018, 0.3763, 0.0381], ["Si", 0.8659, 0.1446, 0.0495], ["Ge", 0.6337, 0.8782, 0.0436], ["Si", 0.8828, 0.631, 0.0395], ["Si", 0.0069, 0.2417, 0.0073], ["Ge", 0.2154, 0.0332, 0.0025], ["Si", 0.0327, 0.7156, 0.9867], ["Ge", 0.2331, 0.526, 0.012], ["Si", 0.4863, 0.2278, 0.9971], ["Ge", 0.7273, 0.0467, 0.0035], ["Si", 0.5012, 0.7849, 0.9962], ["Ge", 0.7507, 0.4937, 0.9978], ["O", 0.6569, 0.0887, 0.7581], ["O", 0.4755, 0.4274, 0.8023], ["O", 0.6879, 0.3538, 0.7852], ["O", 0.2071, 0.2699, 0.477], ["O", 0.1124, 0.6518, 0.718], ["N", 0.1022, 0.0905, 0.4514], ["O", 0.9537, 0.0561, 0.7492], ["Si", 0.5768, 0.9229, 0.8759], ["N", 0.7769, 0.9275, 0.7096], ["Si", 0.3979, 0.5474, 0.7891], ["N", 0.2567, 0.8495, 0.5557], ["Si", 0.0307, 0.6655, 0.5893], ["O", 0.0169, 0.526, 0.7761], ["O", 0.0944, 0.8864, 0.4945], ["Si", 0.2473, 0.5211, 0.8658], ["Si", 0.9686, 0.8899, 0.6285], ["O", 0.1994, 0.6333, 0.8941], ["O", 0.056, 0.1303, 0.8241], ["Si", 0.7935, 0.8272, 0.7501], ["O", 0.0068, 0.9618, 0.5855], ["N", 0.4892, 0.0357, 0.9009], ["Si", 0.0073, 0.3486, 0.9235], ["Si", 0.5334, 0.5713, 0.5921], ["Si", 0.5901, 0.3592, 0.8241], ["Si", 0.2998, 0.2167, 0.6058], ["O", 0.4987, 0.87, 0.5569], ["O", 0.3924, 0.8543, 0.447], ["O", 0.9181, 0.7473, 0.7499], ["Si", 0.9822, 0.6202, 0.7383], ["Ti", 0.875, 0.6238, 0.9062], ["Si", 0.5766, 0.1738, 0.8921], ["N", 0.8126, 0.1596, 0.8137], ["Si", 0.5844, 0.6826, 0.9074], ["O", 0.8663, 0.3778, 0.4328], ["Si", 0.7954, 0.0093, 0.9105], ["O", 0.7201, 0.1305, 0.8948], ["O", 0.3552, 0.2449, 0.559], ["O", 0.3133, 0.487, 0.9658], ["O", 0.3313, 0.8383, 0.911], ["O", 0.3134, 0.6543, 0.6787], ["O", 0.5183, 0.4659, 0.5557], ["Si", 0.6978, 0.6067, 0.4895], ["O", 0.0925, 0.5798, 0.991], ["O", 0.2414, 0.704, 0.4797], ["O", 0.6117, 0.9882, 0.8318], ["O", 0.7279, 0.4079, 0.6728], ["O", 0.1217, 0.8659, 0.8811], ["Si", 0.173, 0.7781, 0.5172], ["O", 0.5754, 0.3015, 0.9197], ["Ti", 0.1605, 0.9969, 0.5708], ["O", 0.0171, 0.5035, 0.4724], ["O", 0.8031, 0.1351, 0.6891], ["O", 0.7215, 0.6678, 0.8909], ["O", 0.5744, 0.5581, 0.7109], ["O", 0.2673, 0.896, 0.6917], ["Si", 0.2306, 0.5685, 0.7085], ["N", 0.2341, 0.0741, 0.6191], ["O", 0.5942, 0.689, 0.5136], ["O", 0.5267, 0.5456, 0.9067], ["O", 0.4349, 0.4084, 0.4739], ["Si", 0.3653, 0.7937, 0.6764], ["Si", 0.5858, 0.4465, 0.6786], ["Si", 0.9396, 0.1982, 0.8431], ["O", 0.4209, 0.2248, 0.6345], ["O", 0.7918, 0.9095, 0.7927], ["O", 0.959, 0.2437, 0.8897], ["O", 0.9715, 0.4802, 0.9053], ["Si", 0.8603, 0.4074, 0.6939], ["Si", 0.7715, 0.7488, 0.5893], ["Si", 0.7183, 0.0356, 0.8009], ["O", 0.4154, 0.6566, 0.5824], ["Si", 0.142, 0.4336, 0.5802], ["O", 0.5264, 0.4926, 0.6351], ["O", 0.1556, 0.314, 0.7687], ["O", 0.3253, 0.5882, 0.8301], ["O", 0.59, 0.9272, 0.4844], ["Si", 0.2039, 0.2049, 0.7374], ["O", 0.5983, 0.1358, 0.9824], ["O", 0.8278, 0.0199, 0.9593], ["O", 0.6842, 0.7324, 0.7499], ["O", 0.9209, 0.7107, 0.9509], ["O", 0.3828, 0.2659, 0.9605], ["O", 0.965, 0.3664, 0.6608], ["Si", 0.0542, 0.032, 0.7857], ["Ti", 0.9245, 0.4154, 0.5079], ["O", 0.9437, 0.3332, 0.8124], ["O", 0.438, 0.9081, 0.9776], ["O", 0.1424, 0.4429, 0.84], ["O", 0.6233, 0.5531, 0.4503], ["O", 0.1851, 0.4411, 0.6885], ["O", 0.8265, 0.8424, 0.625], ["O", 0.9422, 0.3139, 0.968], ["Si", 0.3876, 0.8025, 0.5805], ["O", 0.671, 0.4258, 0.86], ["Si", 0.5554, 0.6869, 0.7338], ["O", 0.3959, 0.8391, 0.6297], ["O", 0.3231, 0.4145, 0.8899], ["O", 0.8915, 0.5462, 0.7077], ["Si", 0.455, 0.2016, 0.6836], ["O", 0.9607, 0.2525, 0.4974], ["O", 0.0161, 0.4127, 0.5545], ["O", 0.0538, 0.7681, 0.6251], ["N", 0.1804, 0.3198, 0.6156], ["O", 0.7746, 0.4996, 0.5125], ["O", 0.5693, 0.7209, 0.9568], ["O", 0.7915, 0.7106, 0.4734], ["Si", 0.6851, 0.0586, 0.7085], ["O", 0.0338, 0.9045, 0.8091], ["Si", 0.1985, 0.775, 0.9106], ["Si", 0.6057, 0.8349, 0.5247], ["O", 0.1518, 0.3276, 0.9331], ["Si", 0.1095, 0.3373, 0.6635], ["O", 0.9081, 0.9806, 0.8776], ["O", 0.5493, 0.2284, 0.8442], ["O", 0.1425, 0.7797, 0.9571], ["O", 0.4784, 0.6625, 0.7758], ["O", 0.3026, 0.5246, 0.7506], ["Si", 0.8169, 0.2888, 0.782], ["N", 0.325, 0.1648, 0.7086], ["O", 0.2684, 0.0422, 0.949], ["O", 0.1345, 0.1258, 0.5378], ["Si", 0.9009, 0.0254, 0.7023], ["O", 0.4888, 0.7891, 0.7047], ["O", 0.2538, 0.4623, 0.5482], ["O", 0.9082, 0.8953, 0.4435], ["O", 0.6544, 0.6594, 0.5985], ["O", 0.5255, 0.7844, 0.8751], ["O", 0.5157, 0.3302, 0.6985], ["O", 0.8699, 0.3222, 0.7364], ["Si", 0.3814, 0.9623, 0.9334], ["Ti", 0.391, 0.3879, 0.5304], ["O", 0.1103, 0.2137, 0.6947], ["O", 0.7343, 0.8394, 0.5505], ["Ti", 0.1955, 0.0364, 0.6756], ["O", 0.8843, 0.6543, 0.5819], ["O", 0.9354, 0.732, 0.8629], ["O", 0.5601, 0.0933, 0.6848], ["O", 0.1045, 0.5508, 0.6086], ["N", 0.0131, 0.9793, 0.6699], ["O", 0.6981, 0.902, 0.9042], ["O", 0.0822, 0.6879, 0.5423], ["Si", 0.0748, 0.408, 0.7976], ["Si", 0.6315, 0.4383, 0.9099], ["N", 0.745, 0.4872, 0.9425], ["Si", 0.2944, 0.3678, 0.9377], ["O", 0.1755, 0.0706, 0.7589], ["Si", 0.9927, 0.8654, 0.8576], ["Si", 0.0913, 0.1859, 0.4943], ["O", 0.0921, 0.1334, 0.9909]]}, "definitions": "The barrier for holes is the channel's valence edge less the insulator's, and that for electrons is the insulator's conduction edge less the channel's. By our own rule, the glass's valence edge passes over one filled level for every 20 anions, which in oxides usually puts it 0.2 to 0.7 eV under the highest, and with nitrogen can put it further. Its conduction edge passes over up to as many empty levels that are spread over fewer than ten atoms.", "notes_on_the_results": {"why_null": "Most of this design's stacks have no gap, so charge can cross their interfaces and pin the line-up. The mean barriers are left null, as are those of each stack with no gap."}, "run_times": ["r²SCAN and HSE06 on the channel's crystal in our DFT code (8 atoms): 120 s on 16 vCPUs (Intel Xeon).", "melt, quench and vibrations of the glass with PET-MAD, 6 runs (116 atoms): 2,760 to 3,113 s each on 4 vCPUs (AMD EPYC).", "r²SCAN relaxation of the glass in our DFT code, 6 runs (116 atoms): 142 to 260 s each on 16 vCPUs (AMD EPYC).", "levels of the glass in our DFT code, once with HSE06 and twice with dielectric-dependent PBE0, 6 runs (116 atoms): 180 to 379 s each on 16 vCPUs (AMD EPYC, Intel Xeon).", "melt and quench of the insulator on the channel with PET-MAD, 10 runs (237 atoms): 1,111 to 1,862 s each on 16 vCPUs (AMD EPYC).", "r²SCAN relaxation of the stack in our DFT code, 10 runs (237 atoms): 158 to 699 s each on 16 vCPUs (AMD EPYC, Intel Xeon)."]}